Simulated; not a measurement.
{"formula": "Ag2CuTeS4", "space_group": "I-4", "property": "relaxed structure and formation energy", "method": {"name": "r²SCAN", "program": "dft", "known_error": "On compounds other than oxides and halides in our tests, it missed measured formation enthalpies by 0.06 eV per atom and volumes by 1.6% on average. Its competing phases and elements may have used any of our builds. Put on one zero, their energies agreed within 0.13 meV per atom in nine of ten, but about one magnetic run in fifty ended in another state."}, "notes": ["A learned potential took the relaxation's first steps, and DFT finished it. No distortion of lower symmetry was looked for, except any that an order of spins or orbitals brings, so the crystal may be unstable against one.", "The values with spin–orbit coupling rest on a further run, with no atom moved. All the others leave it out.", "The hull is built from a list of measured and predicted phases of these elements, in the same method. Most of those were relaxed by a learned potential and then loosely by DFT, which in a few left the potential's cell as it was.", "In our tests the cohesive energies of 22 transition metals missed by 0.4 eV per atom on average, and a compound carries its elements' errors in proportion.", "The states at the Fermi level are averaged over about 0.1 eV.", "A label such as Ag1 counts that element's sites, in the structure's order.", "The formation energy is relative to fcc Ag, fcc Cu, trigonal Te and orthorhombic S₈.", "Our list of phases has no other structure of this formula, so none was compared."], "values": {"formation_energy_eV_per_atom": -0.027, "energy_above_hull_meV_per_atom": 113, "cohesive_energy_eV_per_atom": 2.99, "band_gap_eV": 0.0, "states_at_fermi_level_per_eV_per_atom": 0.55, "unenhanced_sommerfeld_coefficient_mJ_per_K2_per_mol_of_atoms": 1.3, "density_g_per_cm3": 4.84, "volume_Å3_per_atom": 22.93, "magnetic_order": "none", "formation_energy_with_spin_orbit_eV_per_atom": -0.023, "band_gap_with_spin_orbit_eV": 0.0, "states_at_fermi_level_with_spin_orbit_per_eV_per_atom": 0.55, "dimensions_of_bonding": 3, "is_polar": false, "nearest_neighbours_Å": {"Cu–S": 2.27, "Te–S": 2.52, "Ag–S": 2.53}, "neighbours": {"Ag1": "4 S at 2.53 Å [AgS₄ tetrahedron, angles 104 to 120°]", "Ag2": "4 S at 2.54 Å [AgS₄ tetrahedron]", "Cu": "4 S at 2.27 Å [CuS₄ tetrahedron]", "Te": "4 S at 2.52 Å [TeS₄ tetrahedron]", "S": "1 Cu at 2.27 Å, 1 Te at 2.52 Å and 2 Ag at 2.53 and 2.54 Å"}, "shortest_distances_of_other_pairs_Å": {"Ag–Ag": 3.99, "Ag–Cu": 3.99}, "lowest_mixture_of_other_formulas": [{"formula": "Ag2TeS3", "space_group": "Cc", "share_of_atoms": 0.75, "formation_energy_eV_per_atom": -0.09, "structure_is_from": "the Materials Project"}, {"formula": "CuS", "space_group": "R-3m", "share_of_atoms": 0.25, "formation_energy_eV_per_atom": -0.293, "structure_is_from": "our own calculations"}], "energy_above_that_mixture_meV_per_atom": 113}, "structure": {"cell": {"a": 5.773, "c": 11.007}, "sites": [["Ag", "2a", 0, 0, 0], ["Ag", "2c", 0, 0.5, 0.25], ["Cu", "2b", 0, 0, 0.5], ["Te", "2d", 0, 0.5, 0.75], ["S", "8g", 0.2297, 0.2329, 0.6146]], "relaxed_in": "r²SCAN", "before_relaxation": {"source": "a calculated one from the Alexandria database", "space_group": "I-4", "cell": {"a": 5.807, "c": 11.174}, "sites": [["Ag", "2a", 0, 0, 0], ["Ag", "2c", 0, 0.5, 0.25], ["Cu", "2b", 0, 0, 0.5], ["Te", "2d", 0, 0.5, 0.75], ["S", "8g", 0.2301, 0.233, 0.6144]]}}, "notes_on_the_results": {"notes": ["Through its 4 S, each Ag shares corners with 4 Ag (Ag–S–Ag 104°), 4 Cu and 4 Te. Through its 4 S, Cu shares corners with 8 Ag and 4 Te. Through its 4 S, Te shares corners with 8 Ag and 4 Cu.", "The CuS in the mixture lies 8 meV per atom below a measured form, which is in space group P6_3/mmc (COD 9009723).", "No lower state came from starting with parallel or opposed spins."]}, "run_times": {"relaxation_and_ground_state": ["The learned potential PET-MAD, first guess at the structure, which DFT may not use (8 atoms): 17 s on 4 vCPUs (AMD EPYC).", "r²SCAN single point, 7 runs (8 atoms): from 12 s (200 k-points, light settings) to 48 s (576 k-points) on 4 vCPUs (Intel Xeon), summing to 3.0 min.", "r²SCAN single point, 2 runs (16 atoms, spin-polarised, light settings): 12 s (100 k-points) and 14 s (108 k-points) on 16 vCPUs (AMD EPYC).", "r²SCAN relaxation (8 atoms, 200 k-points, 5 steps): 9 s on 16 vCPUs (AMD EPYC).", "r²SCAN single point with band energies (8 atoms, 245 k-points, bands at 168 k-points): 17 s on 16 vCPUs (Intel Xeon).", "r²SCAN single point with density of states (8 atoms, 5×5×5 k-mesh, 10×10×10 k-mesh for the density of states): 8 s on 16 vCPUs (AMD EPYC).", "r²SCAN+SOC single point with density of states (8 atoms, 5×5×5 k-mesh, 10×10×10 k-mesh for the density of states): 18 s on 16 vCPUs (AMD EPYC).", "Together these used 34 vCPU-minutes."]}}